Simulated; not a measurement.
{"formula": "Cs2NaNiF6", "space_group": "C2/m", "property": "magnetic ordering temperature, exchange couplings and magnons", "method": {"name": "r²SCAN+U (U = 2.4 eV on Ni) fit to collinear orders' energies, with a classical Monte Carlo", "program": "The DFT code and UppASD 6.0.2", "known_error": "On oxides and fluorides with a U it was mostly too low, and came within a quarter of the measured ordering temperature for 7 of 9 in our first test but only 1 of 11 in a second, where it gave 0.1 to 2 times the measured one, and it was far too high for a ferromagnetic iodide."}, "notes": ["These values belong to the calculated collinear order, which may well not be the real one, and another order would have others.", "The couplings are from the energies of collinear orders, with the relaxed crystal held. 15 runs were made, in cells of up to 40 atoms. The k-meshes have 16 to 30 points.", "The model leaves out anisotropy, which can hold a collinear order against a small gain.", "The Curie–Weiss temperature is much rougher than an ordering temperature, and can have the wrong sign where couplings compete.", "A coupling's neighbours are the number of such pairs that an atom of its first site has, on average.", "With the same couplings, quantum spins S would have mean-field and Curie–Weiss temperatures (S + 1)/S times as large as these classical ones.", "With a U the couplings and magnons may still be too strong. Classical spins order too low, which can hide that in the temperature.", "An element's sites are numbered as they come in the structure.", "The remaining notes are on the crystal's structure and ground state.", "In our tests on five chlorides and bromides, the gap in r²SCAN with a U was up to 1.5 eV too narrow. We have tested no fluoride, whose gap may be several eV too narrow.", "r²SCAN+U can choose the wrong magnetic order, or give one to a crystal that really has none.", "With a U, an order of the d orbitals can distort a crystal far more than it really does."], "caution": "Some of these results are doubtful; see the notes after them.", "values": {"curie_temperature_K": null, "mean_field_temperature_K": null, "curie_weiss_temperature_K": -0.12, "model_keeps_the_order": false, "magnon_bandwidth_meV": null, "mean_spins_with_what_they_induce_μB": {"Ni1": 1.0, "Ni2": 1.0}, "chief_couplings": [{"pair": "Ni1–Ni2", "distance_Å": 6.1, "neighbours": 2, "J_meV": -0.03}, {"pair": "Ni1–Ni2", "distance_Å": 6.16, "neighbours": 4, "J_meV": 0.0}, {"pair": "Ni1–Ni2", "distance_Å": 8.71, "neighbours": 2, "J_meV": 0.0}, {"pair": "Ni1–Ni1", "distance_Å": 6.17, "neighbours": 4, "J_meV": 0.05}, {"pair": "Ni1–Ni1", "distance_Å": 6.25, "neighbours": 2, "J_meV": -0.08}, {"pair": "Ni2–Ni2", "distance_Å": 6.17, "neighbours": 4, "J_meV": 0.01}, {"pair": "Ni2–Ni2", "distance_Å": 6.25, "neighbours": 2, "J_meV": -0.01}]}, "structure": {"cell": {"a": 10.641, "b": 6.251, "c": 10.625, "beta": 109.97}, "sites": [["Cs", "4i", 0.1226, 0, 0.3836], ["Cs", "4i", 0.2855, 0, 0.8485], ["Na", "4i", 0.3997, 0, 0.2111], ["Ni", "2a", 0, 0, 0], ["Ni", "2d", 0, 0.5, 0.5], ["F", "4i", 0.1723, 0, 0.1063], ["F", "4i", 0.4009, 0, 0.6067], ["F", "8j", 0.0412, 0.2219, 0.8925], ["F", "8j", 0.113, 0.2877, 0.6165]], "relaxed_in": "r²SCAN+U (U = 2.4 eV on Ni)", "starting_structure": "a calculated one from the Open Quantum Materials Database"}, "ground_state": {"method": "r²SCAN+U", "program": "dft", "energy_above_hull_meV_per_atom": 0, "magnetic_order": "ferromagnetic", "kind_of_order_is_decided_in_this_method": false}, "notes_on_the_results": {"notes": ["They are fitted to E = −Σ J e·e over pairs of unit vectors, so a positive J favours parallel spins. There are 7 couplings, out to 8.7 Å, which take in those of longer bonds. The fit misses the energies by 0.00 meV per spin, where those energies span 0.19 meV per spin. One of the orders lies 0.08 meV per spin below the calculated order.", "All of one atom's couplings add up to: Ni1 −0.02, Ni2 −0.04 meV.", "Cooled in UppASD, the model ends in a spiral with a period of about 8.6 Å, 0.10 meV per spin below this order. In that state the Ni1–Ni2 pairs at 6.10 Å that are parallel in this order have a mean cosine of −1.00, and the Ni1–Ni1 pairs at 6.25 Å that are parallel in this order have a mean cosine of −0.74.", "In a classical Monte Carlo (UppASD) the cooled state orders at 0.39 K, against 0.79 K in mean field. Since that state isn't the collinear order that was calculated, neither of its temperatures is given as a value.", "The remaining notes are on the crystal's structure and ground state.", "The crystal's relaxation began in space group R-3m with 20 atoms in the primitive cell, and didn't keep that symmetry.", "The magnetic order is undecided, since the lowest states are too close to rank with confidence.", "The gap depends on the order: in r²SCAN+U and on the same k-points, another state, with opposed spins and no net moment, has a gap that is 0.07 eV wider."]}, "run_times": {"this_property": ["r²SCAN+U single point, 2 runs (20 atoms, 30 k-points, spin-polarised): 47 s each on 4 vCPUs (Intel Xeon).", "r²SCAN+U single point, 13 runs (40 atoms, spin-polarised): from 16 s (18 k-points) to 42 s (16 k-points) on 16 vCPUs (Intel Xeon), summing to 5.7 min.", "UppASD, classical Heisenberg Monte Carlo temperature scan with the model's ground state (2 spins and 14 couplings per cell, supercells of some thousands of spins): 37 s on 16 vCPUs (AMD EPYC).", "Together these used 1.8 vCPU-hours."]}}